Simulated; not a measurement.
{"formula": "MnCo3Ga2", "space_group": "Cmmm", "property": "surface energy and work function", "of": {"face": "(1 1 0)", "terminations": ["Mn, with Co at 0.64 Å beneath it as cut", "Co, with Ga at 0.64 Å, Co at 1.25 Å and Ga at 1.86 Å beneath it as cut"]}, "method": {"name": "r²SCAN on a slab", "program": "dft", "known_error": "In our r²SCAN tests on four faces of Fe and Ni, work functions were 0.25 to 1.0 eV too low, and Fe's mean surface energy matched measurement; other magnets' are untested."}, "notes": ["The slab was started in the crystal's magnetic order, and no other was tried at the face.", "The surface stress is rough: in our test on one face of a metal, it went from 0.8 to 1.9 N/m with the mesh and the thickness.", "The moments are sizes, for each element's outermost atoms, however deep those lie. Each is within a sphere whose radius is about 0.4 of its atom's shortest bond, so a change in that bond at the face changes the value by that alone.", "The cut breaks 21.4 Co–Ga (2.49 Å), 21.4 Mn–Co (2.49 to 2.52 Å), 16.1 Co–Co (2.76 to 2.85 Å), 10.7 Mn–Ga (2.77 Å) and 5.4 Ga–Ga (2.91 Å) bonds per nm², for the two new faces together.", "The slab's two sides differ, so its energy and stress are their means, and any pair of numbers is in the order of the terminations.", "The slab is bare and stoichiometric. A learned potential (PET-OMat) chose its cut and starting positions, from which r²SCAN relaxed it, with its middle held. A reconstruction may have been missed, and no other thickness was tried.", "The remaining notes are on the crystal's structure and ground state.", "r²SCAN puts the magnetic metals Cr, Fe and Co too low in energy beside many of their compounds, so one that has been made can seem unstable, most of all where that element is among its competing phases.", "r²SCAN can give a metal moments that are too large, or that the real one lacks, and can choose the wrong order."], "values": {"mean_surface_energy_J_per_m2": 2.23, "work_function_eV": [3.81, 4.12], "mean_tensile_surface_stress_averaged_over_directions_N_per_m": 0.8, "outer_atoms_move_out_from_slab_middle_A": [{"Mn": 0.03}, {"Co": -0.11}], "moment_within_spheres_of_topmost_atoms_μB": [{"Mn": 3.94, "Co": 1.57}, {"Mn": 3.36, "Co": 1.72}], "their_moment_within_spheres_in_the_crystal_μB": [{"Mn": 3.36, "Co": 1.1}, {"Mn": 3.36, "Co": 1.1}]}, "structure": {"cell": {"a": 3.989, "b": 11.938, "c": 2.967}, "sites": [["Mn", "2a", 0, 0, 0], ["Co", "2c", 0.5, 0, 0.5], ["Co", "4j", 0, 0.1702, 0.5], ["Ga", "4i", 0, 0.339, 0]], "relaxed_in": "r²SCAN", "starting_structure": "a calculated one from the Alexandria database", "slab": {"atoms": 36, "thickness_A": 11.3, "surface_cell": {"a": 2.97, "b": 12.59, "gamma": 90.0}}}, "ground_state": {"method": "r²SCAN", "program": "dft", "energy_above_hull_meV_per_atom": 14, "magnetic_order": "antiferromagnetic"}, "notes_on_the_results": {"notes": ["Another cut of this face gives 2.2 J/m².", "Another cut of this face gives 2.14 J/m².", "The remaining notes are on the crystal's structure and ground state.", "The crystal lies 14 meV per atom above another structure of this formula, one built by analogy with a form of TiCo₃Ga₂, in space group P-3m1."]}, "run_times": {"this_property": ["The learned potential PET-OMat, first guess at the structure, which DFT may not use (12 atoms): 9 s on 4 vCPUs (AMD EPYC).", "The learned potential PET-OMat, screening and relaxations of candidate slabs, 3 runs (at most 96 atoms): from 59 s (1 face) to 3.5 min (13 faces) on 16 vCPUs (AMD EPYC), summing to 5.5 min.", "r²SCAN relaxation in a fixed cell, 7 runs (spin-polarised, cell with vacuum): from 33 s (12 atoms, 130 k-points, 5 steps) to 4.0 min (48 atoms, 40 k-points, 6 steps) on 16 vCPUs (AMD EPYC), summing to 19 min.", "r²SCAN single point, 10 runs (spin-polarised): from 29 s (12 atoms, 1,540 k-points) to 4.3 min (36 atoms, 95 k-points, cell with vacuum) on 16 vCPUs (AMD EPYC), summing to 22 min.", "Together these used 12 vCPU-hours.", "These runs were for 7 cuts of its faces together."]}}